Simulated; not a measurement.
{"formula": "Tl2NiGeO6", "space_group": "C2/m", "property": "magnetic ground state among collinear orders", "method": {"name": "r²SCAN+U (U = 2.4 eV on Ni)", "program": "dft", "known_error": "On oxides and halides with a U in our tests, it told rightly whether a magnet has a net moment or is an antiferromagnet in 158 of 184, missed measured ordered moments by 0.3 μB on average, and gave an order to 10 of 11 that really have none. Its competing phases and elements may have used any of our builds. Put on one zero, their energies agreed within 0.13 meV per atom in nine of ten, but about one magnetic run in fifty ended in another state."}, "notes": ["The moments are spins alone, and a site's is that within a sphere whose radius is about 0.4 of its atom's shortest bond.", "A label such as O2 counts that element's sites, in the structure's order.", "The values with spin–orbit coupling rest on a further run, with no atom moved and the spins started along c. All the others leave it out.", "In our tests on oxides of divalent Mn or Ni, the gap in r²SCAN with a U was mostly too narrow, by up to 1.8 eV."], "caution": "Some of these results are doubtful; see the notes after them.", "values": {"magnetic_order": "antiferromagnetic", "kind_of_order_is_decided_in_this_method": true, "net_moment_μB_per_formula_unit": 0.0, "site_moments_μB": {"Ni": [1.7, -1.7], "O2": [0.03, -0.03], "O1": [0.03, -0.03]}, "with_spin_orbit": {"sizes_of_spin_moments_μB": {"Ni": 1.7}}, "without_it_on_the_same_k_points": {"sizes_of_spin_moments_μB": {"Ni": 1.7}}, "list_of_orders": [{"order": "the ground state's order (spins opposed in all of the Ni–Ni pairs at 5.28 Å and 3/5 at 5.43 Å)", "energy_meV_per_magnetic_atom": -5.8}, {"order": "spins opposed in none of the Ni–Ni pairs at 5.28 Å and 3/5 at 5.43 Å", "energy_meV_per_magnetic_atom": -5.1}, {"order": "spins opposed in all of the Ni–Ni pairs at 5.28 Å and 2/5 at 5.43 Å", "energy_meV_per_magnetic_atom": -2.3}, {"order": "spins opposed in none of the Ni–Ni pairs at 5.28 Å and 4/5 at 5.43 Å", "energy_meV_per_magnetic_atom": -1.7}, {"order": "parallel spins", "energy_meV_per_magnetic_atom": 0}]}, "structure": {"cell": {"a": 9.405, "b": 5.431, "c": 5.279, "beta": 124}, "sites": [["Tl", "4i", 0.2495, 0, 0.727], ["Ni", "2a", 0, 0, 0], ["Ge", "2d", 0, 0.5, 0.5], ["O", "4i", 0.2659, 0, 0.1413], ["O", "8j", 0.0677, 0.2572, 0.3308]], "relaxed_in": "r²SCAN+U (U = 2.4 eV on Ni)", "starting_structure": "a calculated one from the Alexandria database"}, "ground_state": {"method": "r²SCAN+U", "program": "dft", "energy_above_hull_meV_per_atom": 53}, "notes_on_the_results": {"notes": ["By their coarse meshes of k-points, the list's energies can be several meV off.", "The crystal's relaxation began in space group C2 with 10 atoms in the primitive cell, and ended within 0.03 Å of the higher symmetry of space group C2/m.", "Spins are opposed in all of the Ni–Ni pairs at 5.28 Å and in 3/5 at 5.43 Å. The spins form alternating (1 1 −1) layers, 3.8 Å apart.", "This is the lowest state found from seven collinear starts. The list's distances and energies, per Ni, are from rougher runs with fewer k-points, on the structure relaxed from parallel spins. With the two compared states relaxed and with the full k-points, this state lies 5.8 meV per Ni below parallel spins. The list leaves out the state without moments, which lies at +2187."]}}